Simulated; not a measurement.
{"formula": "FrGdZnTe3", "space_group": "Cmcm", "property": "refractive index and optical absorption", "method": {"name": "r²SCAN+rVV10 by independent particles, moved to HSE06's gap, without excitons, local fields, phonons or spin–orbit coupling", "program": "dft", "known_error": "We have no test on magnets, and in our tests on 54 other crystals with direct gaps over 1.2 eV, it missed the refractive index measured below the gap by 3% on average."}, "notes": ["In a magnet one shift for all transitions is crude, and those within an ion's own shell, which colour many such crystals, are missing. If p, d or f levels of Te form a band edge, spin–orbit coupling mixes them, which can brighten a weak or forbidden transition, though not one that parity forbids, and can shrink the spread between polarisations. r²SCAN+rVV10 misplaces the f levels of Gd, so the transitions from or to them are unreliable.", "The onsets share the error of HSE06's gap. In our tests on 150 semiconductors to which it gave 1 to 4 eV, HSE06 missed the measured gap by 0.3 eV on average, and was up to about 1 eV too narrow in ionic ones.", "The remaining notes are on the crystal's structure and ground state.", "Nearly all the compounds of Fr from which the hull is built are copies of like elements' compounds, so a missing competing phase is likelier than usual.", "The gap in r²SCAN+rVV10 is typically 20 to 30% too narrow, by our tests.", "With spin–orbit coupling a gap in r²SCAN+rVV10 is usually too narrow, so it needn't be nearer the real one than the gap without.", "r²SCAN+rVV10 can choose the wrong magnetic order, or give one to a crystal that really has none."], "caution": "Some of these results are doubtful; see the notes after them.", "structure": {"cell": {"a": 4.414, "b": 17.065, "c": 11.725}, "sites": [["Fr", "4c", 0, 0.2572, 0.25], ["Gd", "4a", 0, 0, 0], ["Zn", "4c", 0, 0.5403, 0.25], ["Te", "4c", 0, 0.944, 0.25], ["Te", "8f", 0, 0.3785, 0.5586]], "relaxed_in": "r²SCAN+rVV10", "starting_structure": "a guess, made by putting other elements into another crystal's structure, with its cell estimated from like compounds, by learned potentials and a fit to DFT's volumes"}, "values": {"refractive_index_at_long_wavelengths": 2.55, "electronic_permittivity": 6.48, "refractive_index_at_589_nm": 2.86, "refractive_index_at_589_nm_by_polarisation": {"along a": 2.97, "along b": 2.67, "along c": 2.93}, "birefringence_at_long_wavelengths": 0.164, "birefringence_at_589_nm": 0.303, "abbe_number": null, "onset_of_direct_absorption_at_1_per_μm_eV": 2.29, "onset_above_band_gap_eV": 0.18, "onset_of_direct_absorption_at_10_per_μm_eV": 2.74, "direct_absorption_at_589_nm_per_μm": 0, "efficiency_of_an_ideal_solar_cell_0.5_μm_thick_by_direct_absorption_percent": 15.2}, "ground_state": {"method": "r²SCAN+rVV10", "program": "dft", "energy_above_hull_meV_per_atom": 0, "magnetic_order": "antiferromagnetic"}, "notes_on_the_results": {"notes": ["Every transition is moved up by 0.35 eV, which makes the least direct gap 2.11 eV, as in HSE06. That is also its band gap.", "The transition across r²SCAN+rVV10's least direct gap is weak: its Kane energy 2|p|²/m is 0.02 eV, as a mean over polarisations (0.05 along a, 0.00 along b and 0.00 along c). The first transition at that point whose mean Kane energy is 1 eV or more lies 0.37 eV higher.", "Some polarisation reaches 1 per μm at 2.24 eV, and at 2.47 eV all of them do, a spread of 0.24 eV. By axis, it is first reached at 2.24 eV along a, 2.47 eV along b and 2.35 eV along c.", "Up to 9 eV, the mean ε₂, smoothed by 0.1 eV, has peaks of 8.6 at 3.8 eV, 8.3 at 4.4 eV and 8.6 at 6.2 eV.", "The mean index rises by 0.3664 from 656 to 486 nm, for an Abbe number of 5.1, which doesn't count, since the crystal absorbs at or near those wavelengths.", "Sunlight (AM1.5G) offers 12.3 mA/cm² above the band gap of 2.11 eV, of which a film 500 nm thick on a mirror, with no reflection at its front, absorbs 9.1. With only the radiative loss of a perfect absorber with that gap, a film's efficiency would be 15.2%.", "Spin–orbit coupling, which is left out, narrows the band gap by an estimated 0.23 eV, and may move the onsets by as much. The absorption at 589 nm could then be much stronger.", "The remaining notes are on the crystal's structure and ground state.", "The ground state's band edges weren't searched for again with spin–orbit coupling, so its gap with that may be too wide."]}, "run_times": {"this_property": ["HSE06 single point with band energies (24 atoms, 6 k-points, bands at 2 k-points, spin-polarised): 82 s on 32 vCPUs (Intel Xeon).", "PBEsol+U single point (24 atoms, 4 k-points, spin-polarised): 51 s on 4 vCPUs (Intel Xeon).", "HSE06 single point (24 atoms, 6 k-points, spin-polarised): 38 s on 32 vCPUs (Intel Xeon).", "r²SCAN+rVV10 single point with independent-particle optics, 2 runs (24 atoms, 72 k-points, spin-polarised): 3.3 min (1 k-point for the optics, 98 empty bands) and 3.2 h (197 empty bands, k·p interpolation between the k-points) on 16 vCPUs (Intel Xeon).", "Together these used 53 vCPU-hours."]}}